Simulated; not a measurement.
{"formula": "Nb2RuPdSn2", "space_group": "I-42d", "property": "refractive index and optical absorption", "method": {"name": "r²SCAN by independent particles, moved to HSE06's gap, without excitons, local fields, phonons or spin–orbit coupling", "program": "dft", "known_error": "In our tests on 54 crystals with direct gaps over 1.2 eV, it missed the refractive index measured below the gap by 3% on average, while Abbe numbers were about a quarter too high, and absorption near the edge was often only half the measured."}, "notes": ["The onsets share the error of HSE06's gap. In our tests on 13 compounds of Ru, Rh or Os without moments, to which it gave under 2.3 eV, HSE06's gap was always wider than the measured one, by 0.35 eV on average.", "The remaining notes are on the crystal's structure and ground state.", "In an intermetallic compound, boride, carbide or silicide of a transition metal, the gap in r²SCAN can be too wide as well as too narrow."], "structure": {"cell": {"a": 6.203, "c": 12.373}, "sites": [["Nb", "8d", 0.2377, 0.25, 0.125], ["Ru", "4a", 0, 0, 0], ["Pd", "4b", 0, 0, 0.5], ["Sn", "8d", 0.7477, 0.25, 0.125]], "relaxed_in": "r²SCAN", "starting_structure": "a calculated one from the Open Quantum Materials Database"}, "values": {"refractive_index_at_long_wavelengths": 4.6, "electronic_permittivity": 21.1, "refractive_index_at_589_nm": 6.52, "refractive_index_at_589_nm_by_polarisation": {"across c": 6.52, "along c": 6.54}, "birefringence_at_long_wavelengths": 0.005, "birefringence_at_589_nm": 0.026, "abbe_number": null, "onset_of_direct_absorption_at_1_per_μm_eV": 1.53, "onset_above_band_gap_eV": 0.54, "onset_of_direct_absorption_at_10_per_μm_eV": 1.75, "direct_absorption_at_589_nm_per_μm": 67, "efficiency_of_an_ideal_solar_cell_0.5_μm_thick_by_direct_absorption_percent": 18.4}, "ground_state": {"method": "r²SCAN", "program": "dft", "energy_above_hull_meV_per_atom": 2, "magnetic_order": "none"}, "notes_on_the_results": {"notes": ["Every transition is moved up by 0.42 eV, which makes the least direct gap 1.23 eV, as in HSE06. The band gap in HSE06 is 0.99 eV, and without phonons nothing is absorbed between the two.", "The transition across r²SCAN's least direct gap, at Γ, is weak: its Kane energy 2|p|²/m is 0.12 eV, as a mean over polarisations (0.00 across c and 0.35 along c). The first transition at that point whose mean Kane energy is 1 eV or more lies 0.38 eV higher.", "Direct absorption that is under 1 per μm, but can still matter in a thick piece, begins at the least direct gap of 1.23 eV.", "The polarisations' onsets lie close together: their spread, from where one reaches 1 per μm to where all do, is 0.07 eV.", "Up to 8 eV, the mean ε₂, smoothed, has a peak of 38 at 2.2 eV.", "Light of 589 nm lies above the direct gap, so the index there is the real part of a complex one, which we haven't tested and which can change fast with the wavelength. The mean index doesn't rise from 656 nm to 486, where it is 6.97 and 4.67, so it has no Abbe number.", "Sunlight (AM1.5G) offers 48.7 mA/cm² above the band gap of 0.99 eV, of which a film 500 nm thick on a mirror, with no reflection at its front, absorbs 29.0 by direct transitions. With only the radiative loss of a perfect absorber with that gap, a film's efficiency would be 18.4%."]}, "run_times": {"this_property": ["HSE06 single point with band energies (12 atoms, 75 k-points, bands at 5 k-points): 72 s on 16 vCPUs (AMD EPYC).", "r²SCAN single point with independent-particle optics, 2 runs (12 atoms, 147 k-points): 45 s (1 k-point for the optics, 58 empty bands) and 11 min (87 empty bands) on 4 vCPUs (AMD EPYC).", "Together these used 67 vCPU-minutes."]}}